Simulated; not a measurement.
{"series": "Ions by the loss of NH2 from ZrClₙ(NH2)2, in the gas", "what_changes": "the number of Cl ligands, n", "about": "These values are gathered from the members' own records, and the series may have further members that aren't given here. A pair of members is compared in the methods that have both. The methods disagree on it if two put it in opposite orders, each by more than any stated margin, and it's otherwise too close to tell if one is within that margin. Signs are counted likewise. A percentage is null where the mean size is within the margin. Agreement between methods doesn't show that they're right.", "quantities": [{"quantity": "the threshold at 0 K of dissociative attachment, with the electron on what is lost, in eV", "methods_and_checks": ["A threshold is the least energy that an electron has to bring for the parts at rest, with no barrier or resonance calculated, and a negative one means that the step gives out energy. Single points in PySCF, in a triple-zeta basis with diffuse functions (quadruple zeta for CCSD(T)), on ωB97X-D3(BJ) structures, with a shared spin–orbit shift and, unless the value is vertical, zero-point energy. A member may never have been made. Each ion has the lowest form that any start reached. Other isomers weren't searched for, and may lie lower. Thresholds of attachment aren't checked against measurements."], "members": [{"member": "e⁻ + Zr(NH2)2 → Zr(NH2) + NH2⁻", "note": "The methods disagree on the spin of Zr(NH2)2: the triplet is lower in PBE0-D3(BJ) and r²SCAN-D4, by up to 0.05 eV. The relaxed Zr(NH2)2 is taken as the singlet in every method. The methods disagree on the spin of Zr(NH2): the quartet is lower in PBE0-D3(BJ) and r²SCAN-D4, by up to 0.06 eV. The relaxed Zr(NH2) is taken as the doublet in every method. Its own record has more doubts.", "ωB97M-V": 3.57, "PBE0-D3(BJ)": 3.78, "r²SCAN-D4": 3.74, "B2GP-PLYP-D3(BJ)": 3.62, "CCSD(T)": 3.47}, {"member": "e⁻ + ZrCl(NH2)2 → ZrCl(NH2) + NH2⁻", "note": "The singlet of ZrCl(NH2) lies too close to its triplet to be sure of its spin.", "ωB97M-V": 3.92, "PBE0-D3(BJ)": 3.92, "r²SCAN-D4": 3.88, "B2GP-PLYP-D3(BJ)": 3.94, "CCSD(T)": 3.91}, {"member": "e⁻ + ZrCl2(NH2)2 → ZrCl2(NH2) + NH2⁻", "ωB97M-V": 3.55, "PBE0-D3(BJ)": 3.59, "r²SCAN-D4": 3.53, "B2GP-PLYP-D3(BJ)": 3.61, "CCSD(T)": 3.52}], "agreement": {"margin": 0.05, "all methods": {"on_each_member's_sign": {"agree": 3, "disagree": 0}, "on_each_pair's_order": {"agree": 2, "disagree": 0, "too_close_to_tell": 1}}, "PBE0-D3(BJ) against ωB97M-V": {"on_each_member's_sign": {"agree": 3, "disagree": 0}, "on_each_pair's_order": {"agree": 2, "disagree": 0, "too_close_to_tell": 1}, "mean_difference": 0.0833, "mean_absolute_difference_as_percent_of_the_mean_size": 2.3, "mean_absolute_difference_in_changes_between_members_as_percent_of_their_mean_size": 56.8}, "r²SCAN-D4 against ωB97M-V": {"on_each_member's_sign": {"agree": 3, "disagree": 0}, "on_each_pair's_order": {"agree": 2, "disagree": 0, "too_close_to_tell": 1}, "mean_difference": 0.0367, "mean_absolute_difference_as_percent_of_the_mean_size": 2.1, "mean_absolute_difference_in_changes_between_members_as_percent_of_their_mean_size": 56.8}, "B2GP-PLYP-D3(BJ) against ωB97M-V": {"on_each_member's_sign": {"agree": 3, "disagree": 0}, "on_each_pair's_order": {"agree": 2, "disagree": 0, "too_close_to_tell": 1}, "mean_difference": 0.0433, "mean_absolute_difference_as_percent_of_the_mean_size": 1.2, "mean_absolute_difference_in_changes_between_members_as_percent_of_their_mean_size": 10.8}, "CCSD(T) against ωB97M-V": {"on_each_member's_sign": {"agree": 3, "disagree": 0}, "on_each_pair's_order": {"agree": 2, "disagree": 0, "too_close_to_tell": 1}, "mean_difference": -0.0467, "mean_absolute_difference_as_percent_of_the_mean_size": 1.3, "mean_absolute_difference_in_changes_between_members_as_percent_of_their_mean_size": 24.3}}}, {"quantity": "the threshold at 0 K of dissociative ionisation, in eV", "methods_and_checks": ["A threshold is the least energy that an electron has to bring for the parts at rest, with no barrier or resonance calculated, and a negative one means that the step gives out energy. Single points in PySCF, in a triple-zeta basis with diffuse functions (quadruple zeta for CCSD(T)), on ωB97X-D3(BJ) structures, with a shared spin–orbit shift and, unless the value is vertical, zero-point energy. A member may never have been made. Each ion has the lowest form that any start reached. Other isomers weren't searched for, and may lie lower. The check that follows covers only the members that are marked as within it. On 16 measured thresholds of dissociative ionisation (of halomethanes, three hydrides and three carbonyls), ωB97M-V is off by a mean of 0.25 eV (2.1%), which passes the limit of 3% that was set beforehand, as do its trends."], "members": [{"member": "e⁻ + Zr(NH2)2 → Zr(NH2)⁺ + NH2 + 2 e⁻", "note": "The methods disagree on the spin of Zr(NH2)2: the triplet is lower in PBE0-D3(BJ) and r²SCAN-D4, by up to 0.05 eV. The relaxed Zr(NH2)2 is taken as the singlet in every method. In ωB97M-V, Zr(NH2)2 is a mixture of spins (⟨S²⟩ is 0.58, against 0.00 for a pure singlet), and no energy is corrected for that.", "ωB97M-V": 10.31, "PBE0-D3(BJ)": 10.21, "r²SCAN-D4": 10.15, "B2GP-PLYP-D3(BJ)": 10.27, "CCSD(T)": 10.43}, {"member": "e⁻ + ZrCl(NH2)2 → ZrCl(NH2)⁺ + NH2 + 2 e⁻", "ωB97M-V": 11.09, "PBE0-D3(BJ)": 11.0, "r²SCAN-D4": 10.94, "B2GP-PLYP-D3(BJ)": 11.13, "CCSD(T)": 11.2}, {"member": "e⁻ + ZrCl2(NH2)2 → ZrCl2(NH2)⁺ + NH2 + 2 e⁻", "ωB97M-V": 11.37, "PBE0-D3(BJ)": 11.23, "r²SCAN-D4": 11.15, "B2GP-PLYP-D3(BJ)": 11.36, "CCSD(T)": 11.41}], "agreement": {"margin": 0.05, "all methods": {"on_each_member's_sign": {"agree": 3, "disagree": 0}, "on_each_pair's_order": {"agree": 3, "disagree": 0}}, "PBE0-D3(BJ) against ωB97M-V": {"on_each_member's_sign": {"agree": 3, "disagree": 0}, "on_each_pair's_order": {"agree": 3, "disagree": 0}, "mean_difference": -0.11, "mean_absolute_difference_as_percent_of_the_mean_size": 1.0, "mean_absolute_difference_in_changes_between_members_as_percent_of_their_mean_size": 4.7}, "r²SCAN-D4 against ωB97M-V": {"on_each_member's_sign": {"agree": 3, "disagree": 0}, "on_each_pair's_order": {"agree": 3, "disagree": 0}, "mean_difference": -0.177, "mean_absolute_difference_as_percent_of_the_mean_size": 1.6, "mean_absolute_difference_in_changes_between_members_as_percent_of_their_mean_size": 6.6}, "B2GP-PLYP-D3(BJ) against ωB97M-V": {"on_each_member's_sign": {"agree": 3, "disagree": 0}, "on_each_pair's_order": {"agree": 3, "disagree": 0}, "mean_difference": -0.00333, "mean_absolute_difference_as_percent_of_the_mean_size": 0.3, "mean_absolute_difference_in_changes_between_members_as_percent_of_their_mean_size": 7.5}, "CCSD(T) against ωB97M-V": {"on_each_member's_sign": {"agree": 3, "disagree": 0}, "on_each_pair's_order": {"agree": 3, "disagree": 0}, "mean_difference": 0.09, "mean_absolute_difference_as_percent_of_the_mean_size": 0.8, "mean_absolute_difference_in_changes_between_members_as_percent_of_their_mean_size": 7.5}}}, {"quantity": "the threshold at 0 K of dissociative attachment, with the electron on what remains, in eV", "methods_and_checks": ["A threshold is the least energy that an electron has to bring for the parts at rest, with no barrier or resonance calculated, and a negative one means that the step gives out energy. Single points in PySCF, in a triple-zeta basis with diffuse functions (quadruple zeta for CCSD(T)), on ωB97X-D3(BJ) structures, with a shared spin–orbit shift and, unless the value is vertical, zero-point energy. A member may never have been made. Each ion has the lowest form that any start reached. Other isomers weren't searched for, and may lie lower. Thresholds of attachment aren't checked against measurements."], "members": [{"member": "e⁻ + Zr(NH2)2 → Zr(NH2)⁻ + NH2", "note": "The methods disagree on the spin of Zr(NH2)2: the triplet is lower in PBE0-D3(BJ) and r²SCAN-D4, by up to 0.05 eV. The relaxed Zr(NH2)2 is taken as the singlet in every method. In ωB97M-V, Zr(NH2)2 is a mixture of spins (⟨S²⟩ is 0.58, against 0.00 for a pure singlet), and no energy is corrected for that. Its own record has more doubts.", "ωB97M-V": 3.81, "PBE0-D3(BJ)": 3.75, "r²SCAN-D4": 3.7, "B2GP-PLYP-D3(BJ)": 3.87, "CCSD(T)": 3.75}, {"member": "e⁻ + ZrCl(NH2)2 → ZrCl(NH2)⁻ + NH2", "ωB97M-V": 3.56, "PBE0-D3(BJ)": 3.65, "r²SCAN-D4": 3.7, "B2GP-PLYP-D3(BJ)": 3.62, "CCSD(T)": 3.5}, {"member": "e⁻ + ZrCl2(NH2)2 → ZrCl2(NH2)⁻ + NH2", "ωB97M-V": 3.3, "PBE0-D3(BJ)": 3.38, "r²SCAN-D4": 3.27, "B2GP-PLYP-D3(BJ)": 3.35, "CCSD(T)": 3.23}], "agreement": {"margin": 0.05, "all methods": {"on_each_member's_sign": {"agree": 3, "disagree": 0}, "on_each_pair's_order": {"agree": 2, "disagree": 0, "too_close_to_tell": 1}}, "PBE0-D3(BJ) against ωB97M-V": {"on_each_member's_sign": {"agree": 3, "disagree": 0}, "on_each_pair's_order": {"agree": 3, "disagree": 0}, "mean_difference": 0.0367, "mean_absolute_difference_as_percent_of_the_mean_size": 2.2, "mean_absolute_difference_in_changes_between_members_as_percent_of_their_mean_size": 29.4}, "r²SCAN-D4 against ωB97M-V": {"on_each_member's_sign": {"agree": 3, "disagree": 0}, "on_each_pair's_order": {"agree": 2, "disagree": 0, "too_close_to_tell": 1}, "mean_difference": 0.0, "mean_absolute_difference_as_percent_of_the_mean_size": 2.6, "mean_absolute_difference_in_changes_between_members_as_percent_of_their_mean_size": 49.0}, "B2GP-PLYP-D3(BJ) against ωB97M-V": {"on_each_member's_sign": {"agree": 3, "disagree": 0}, "on_each_pair's_order": {"agree": 3, "disagree": 0}, "mean_difference": 0.0567, "mean_absolute_difference_as_percent_of_the_mean_size": 1.6, "mean_absolute_difference_in_changes_between_members_as_percent_of_their_mean_size": 2.0}, "CCSD(T) against ωB97M-V": {"on_each_member's_sign": {"agree": 3, "disagree": 0}, "on_each_pair's_order": {"agree": 3, "disagree": 0}, "mean_difference": -0.0633, "mean_absolute_difference_as_percent_of_the_mean_size": 1.8, "mean_absolute_difference_in_changes_between_members_as_percent_of_their_mean_size": 2.0}}}]}